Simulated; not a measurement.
{"formula": "Cs3RbCr2O8", "space_group": "P-3m1", "property": "spin–orbit splittings at the band edges", "method": {"name": "r²SCAN with spin–orbit coupling", "program": "dft", "known_error": "In our tests on 11 semiconductors with no atom heavier than tellurium, r²SCAN's split-off energies were typically 5% under the measured ones (in Carrier and Wei, arXiv:cond-mat/0403409), while its gaps are usually too narrow, and its spin splittings have had only one test against measurement (Sakano et al., arXiv:1205.3005)."}, "notes": ["The bands, and so the gap, were made self-consistent with spin–orbit coupling, with no atom moved.", "The crystal has an inversion, which with time reversal keeps every level twofold, so no band's spins are split.", "The remaining notes are on the crystal's structure and ground state.", "In a chromate or an alkali metal's vanadate, the gap in r²SCAN can be too wide, as four were by 15 to 23% in our tests."], "structure": {"cell": {"a": 6.377, "c": 8.373}, "sites": [["Cs", "1a", 0, 0, 0], ["Cs", "2d", "1/3", "2/3", 0.3257], ["Rb", "1b", 0, 0, 0.5], ["Cr", "2d", "1/3", "2/3", 0.7823], ["O", "2d", "1/3", "2/3", 0.9761], ["O", "6i", 0.1931, 0.8069, 0.7144]], "relaxed_in": "r²SCAN", "starting_structure": "a calculated one from the Alexandria database"}, "values": {"r²SCAN_gap_without_the_coupling_eV": 3.41, "r²SCAN_gap_with_the_coupling_eV": 3.4, "valence_top_at": "K", "conduction_bottom_at": "M", "valence_spin_splitting_meV": 0, "valence_spin_splitting_coefficient_α_eV_Å": 0, "conduction_spin_splitting_meV": 0, "conduction_spin_splitting_coefficient_α_eV_Å": 0}, "ground_state": {"method": "r²SCAN", "program": "dft", "energy_above_hull_meV_per_atom": 16, "magnetic_order": "none"}, "notes_on_the_results": {"notes": ["Without the coupling, neither edge is a threefold level that lies clear of the other bands, so no split-off energy is given."]}, "run_times": {"this_property": ["r²SCAN+SOC single point with band energies (14 atoms, 36 k-points, with a search for the band edges over many further k-points): 13 s on 16 vCPUs (Intel Xeon)."]}}